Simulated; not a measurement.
{"formula": "NiRh3Ge", "space_group": "Cmcm", "property": "electric field gradients and quadrupole couplings", "method": {"name": "r²SCAN", "program": "our DFT code", "known_error": "In our tests on 74 crystals, none a known magnet or with a U, 83 quadrupole couplings lay typically 10% from the measured ones, but small ones can be far off, and in four salts with nearly degenerate d orbitals Fe's Mössbauer splittings were mostly 1.6 to 3 times too large."}, "notes": ["The gradients are for atoms at rest. Vzz is the tensor's principal value of largest size. A coupling is the size of eQVzz/h, for the isotope's tabulated quadrupole moment Q (Stone, IAEA, INDC(NDS)-0833, 2021). A site's number counts its element's sites in the structure's order.", "The gradient at Ni is less sure than the known error says. In our repeats of gradients over 0.3 × 10²¹ V/m² that passed our other checks, our DFT code's and VASP's sizes differed by over a quarter at 17 of 48 sites of Ni and 12 of 44 of Ir, against 4% of all others.", "The gradients are those of the magnetic state, whose order, uneven filling of the orbitals or slight distortion can give a site a gradient or an asymmetry that the structure's symmetry forbids. Where it makes a site's atoms differ, the largest is given. An NQR line leaves out the hyperfine field of that order, which would split it.", "The remaining notes are on the crystal's structure and ground state.", "r²SCAN can give a metal moments that are too large, or that the real one lacks, and can choose the wrong order."], "caution": "Some of these results are doubtful; see the notes after them.", "values": {"sites": {"Ni": {"Vzz_1e21_V_per_m2": 0.33, "asymmetry": 0.97, "isotope": "61Ni", "quadrupole_coupling_size_MHz": 1.3, "highest_NQR_line_MHz": 0.743}, "Rh1": {"Vzz_1e21_V_per_m2": -2.0, "asymmetry": 0.82}, "Rh2": {"Vzz_1e21_V_per_m2": 3.01, "asymmetry": 0.01}, "Rh3": {"Vzz_1e21_V_per_m2": -2.19, "asymmetry": 0.22}, "Ge": {"Vzz_1e21_V_per_m2": -2.15, "asymmetry": 0.98, "isotope": "73Ge", "quadrupole_coupling_size_MHz": 10.2, "highest_NQR_line_MHz": 1.56}}}, "structure": {"cell": {"a": 3.959, "b": 16.847, "c": 3.939}, "sites": [["Ni", "4c", 0, 0.1509, 0.25], ["Rh", "4c", 0, 0.5578, 0.25], ["Rh", "4c", 0, 0.7492, 0.25], ["Rh", "4c", 0, 0.9438, 0.25], ["Ge", "4c", 0, 0.3477, 0.25]], "relaxed_in": "r²SCAN", "starting_structure": "a calculated one from the Alexandria database"}, "ground_state": {"method": "r²SCAN", "program": "our DFT code", "energy_above_hull_meV_per_atom": 43, "magnetic_order": "antiferromagnetic"}, "notes_on_the_results": {"notes": ["By Löwdin's projections, Ge's p orbital along the axis of Vzz holds 0.97 electrons, and the two across it 0.97 each on average. These counts move charge from anions to cations, so they compare only between sites with like neighbours, and to about 0.03 electron. In our tests an imbalance of under 0.2 electron followed the gradient poorly.", "At Ni, Rh1, Rh2 and Rh3, a coarser mesh of k-points may change the gradient by up to a quarter, or by 0.04 × 10²¹ V/m² where it is small.", "Where the asymmetry is near 1, Vzz's sign and axis say little."]}, "run_times": {"this_property": ["Our DFT code, r²SCAN single point with electric field gradients, 2 runs (20 atoms, spin-polarised): 2.5 min (324 k-points) and 4.2 min (780 k-points) on 16 vCPUs (Intel Xeon).", "Our DFT code, r²SCAN single point (20 atoms, 360 k-points, spin-polarised): 4.1 min on 16 vCPUs (Intel Xeon).", "Together these used 2.9 vCPU-hours."]}}